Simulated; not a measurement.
{"formula": "LaRhPdSn2", "space_group": "P4/nmm", "property": "plasma frequency and Fermi velocity", "method": {"name": "r²SCAN", "program": "The DFT code and BoltzTraP2 26.3.1", "known_error": "In our tests on 28 metals, its plasma frequencies missed the measured ones by 13% in the median and were mostly too high, most of all in the magnets Fe and FeSn, at 1.7 and 2.6 times the measured."}, "notes": ["BoltzTraP2 interpolated the bands from 1518 irreducible k-points. The sums over the Fermi surface are at 300 K, without spin–orbit coupling. The plasma frequency is Drude's, unscreened. All electrons are taken to have one mean free path λ, which isn't calculated. Correlations that make electrons heavier are left out."], "caution": "The crystal's structure or ground state is in some doubt; see the notes after the results.", "values": {"plasma_frequency_eV": 4.02, "rms_fermi_velocity_1e5_m_per_s": 5.28, "resistivity_times_mean_free_path_1e-16_ohm_m2": 16.8, "lowest_plasma_frequency_eV": 2.99, "highest_plasma_frequency_eV": 4.45, "resistivity_times_mean_free_path_along_best_axis_1e-16_ohm_m2": 13.6, "resistivity_times_mean_free_path_along_worst_axis_1e-16_ohm_m2": 32.3}, "structure": {"origin_choice": 2, "cell": {"a": 4.497, "c": 10.988}, "sites": [["La", "2c", 0.25, 0.25, 0.2439], ["Rh", "2a", 0.75, 0.25, 0], ["Pd", "2c", 0.25, 0.25, 0.6363], ["Sn", "2b", 0.75, 0.25, 0.5], ["Sn", "2c", 0.25, 0.25, 0.8755]], "relaxed_in": "r²SCAN", "starting_structure": "a calculated one from the Open Quantum Materials Database"}, "ground_state": {"method": "r²SCAN", "program": "dft", "energy_above_hull_meV_per_atom": 9, "magnetic_order": "none"}, "notes_on_the_results": {"notes": ["The plasma frequency is 4.45 eV in the ab plane and 2.99 along c, with a root mean square of 4.02. On their own k-mesh, these sums have 0.49 states per eV and atom at the Fermi level.", "The resistivity times λ is 13.6 × 10⁻¹⁶ Ω m² in the ab plane and 32.3 along c, with a harmonic mean of 16.8.", "The remaining notes are on the crystal's structure and ground state.", "The crystal lies 9 meV per atom above another structure of this formula, one from OQMD in space group P2_1/m."]}, "run_times": {"this_property": ["r²SCAN single point with band energies (10 atoms, 196 k-points, bands at 50 k-points): 28 s on 4 vCPUs (Intel Xeon).", "r²SCAN single point with band energies, 9 runs (10 atoms, 196 k-points): from 9 s (bands at 320 k-points) to 37 s (bands at 594 k-points) on 16 vCPUs, summing to 3.1 min.", "BoltzTraP2, band interpolation and Boltzmann transport, 5 runs (10 atoms, 7 bands): from 4 s (50 irreducible k-points) to 20 s (1,518 irreducible k-points) on 4 vCPUs (Intel Xeon), summing to 38 s.", "Together these used 54 vCPU-minutes."]}}